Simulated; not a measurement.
{"formula": "NiPd2As4", "space_group": "C2/m", "property": "orbital make-up of the electronic states", "method": {"name": "r²SCAN, with Löwdin's projections of the states", "program": "our DFT code", "known_error": "In our tests on 61 crystals, our DFT code and VASP agreed within 0.05 eV on a centre and 1 point on a share nine times in ten, but another choice of orbitals often changes a share by 10 to 60% of itself, and typically moves a centre by 0.1 eV, or by 0.3 for an early metal's d and 0.7 for a metal's p."}, "notes": ["Our DFT code projects the states on free atoms' orbitals, made orthogonal by Löwdin's method, and our own script averages over energy, so counts and shares are approximate.", "A shell's centre is the mean energy of the middle 80% of its filled states, over all its element's atoms, and its marks are the means around their 10% and 90% points. Its count includes its share of the bonds, so a formally empty shell has one too.", "Energies are from the Fermi level, and states are counted down to −12 eV, or −17 for As 4s and As 4p. A shell may have gaps between its marks, so its centre is a mean and needn't be a level. Weight in a distant band can pull a mark far out, and the centre too.", "Densities of states are of both spins, and are converged to about 5%, except beside narrow peaks and in dips. Those at the Fermi level are averaged over about 0.1 eV, so beside a steep edge they take in its tail.", "The rest of the states lies in shells that aren't named, such as most elements' outer s, or in no orbital, as between the atoms. Most metals' empty p shells aren't projected on, so their neighbours' counts and shares take in part of that weight."], "structure": {"cell": {"a": 11.76, "b": 3.673, "c": 6.132, "beta": 117.56}, "sites": [["Ni", "2a", 0, 0, 0], ["Pd", "4i", 0.2727, 0, 0.3108], ["As", "4i", 0.0879, 0, 0.4338], ["As", "4i", 0.373, 0, 0.0227]], "relaxed_in": "r²SCAN", "starting_structure": "a calculated one from the Alexandria database"}, "values": {"filled_shells": {"Ni 3d": {"electrons_per_atom": 8.8, "centre_eV": -2.72, "lower_mark_eV": -4.5, "upper_mark_eV": -1.3}, "Pd 4d": {"electrons_per_atom": 9.1, "centre_eV": -3.89, "lower_mark_eV": -5.7, "upper_mark_eV": -2.1}, "As 4s": {"electrons_per_atom": 1.7, "centre_eV": -11.35, "lower_mark_eV": -13.4, "upper_mark_eV": -5.0}, "As 4p": {"electrons_per_atom": 3.4, "centre_eV": -3.99, "lower_mark_eV": -7.0, "upper_mark_eV": -1.0}}, "states_at_the_fermi_level_per_eV_per_atom": 0.38, "mean_states_per_eV_per_atom_in_ranges_from_the_fermi_level": {"−1.5 to 0 eV": 0.44, "−0.3 to 0 eV": 0.34, "0 to 0.3 eV": 0.41, "0 to 1.5 eV": 0.45}, "shares_at_the_fermi_level_percent": {"As 4p": 53, "Pd 4d": 18, "Ni 3d": 15, "As 4s": 10, "the rest": 5}, "states_at_the_fermi_level_per_eV_per_atom_of_its_element": {"Ni 3d": 0.41, "Pd 4d": 0.24, "As 4s": 0.064, "As 4p": 0.35}}, "ground_state": {"method": "r²SCAN", "program": "our DFT code", "energy_above_hull_meV_per_atom": 83, "magnetic_order": "none"}, "notes_on_the_results": {"notes": ["Within 1.5 eV of the Fermi level the density of states, per eV and atom and averaged over about 0.1 eV, is highest (0.60) at the lower end of that range. Within 1.5 eV of the Fermi level it is lowest (0.32) at −0.25 eV."]}, "run_times": {"this_property": ["Our DFT code, r²SCAN single point with density of states (7 atoms, 700 k-points, 4,332-point k-mesh for the density of states): 44 s on 16 vCPUs (AMD EPYC)."]}}